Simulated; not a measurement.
{"formula": "Cs3AsSe4", "space_group": "Pnma", "property": "effective masses", "method": {"name": "r²SCAN+rVV10 without spin–orbit coupling or phonons, as the bare bands' conductivity masses, averaged over each edge's carriers at 300 K", "program": "The DFT code and BoltzTraP2 26.3.1", "known_error": "We have no test on bands as narrow as its holes', whose masses depend strongly on the functional, and whose real carriers often hop as small polarons, while in our tests the electrons' masses of 12 semiconductors were 8% off HSE06's."}, "notes": ["A carrier's mass is the harmonic mean over directions.", "The distance to the next band is the least at one k-point, among the states within 0.1 eV of the edge.", "The remaining notes are on the crystal's structure and ground state.", "The gap in r²SCAN+rVV10 is typically 20 to 30% too narrow, by our tests."], "structure": {"cell": {"a": 9.973, "b": 11.903, "c": 10.132}, "sites": [["Cs", "4c", 0.1548, 0.25, 0.0959], ["Cs", "8d", 0.0389, 0.5391, 0.3018], ["As", "4c", 0.2277, 0.25, 0.5263], ["Se", "4c", 0.0143, 0.25, 0.4308], ["Se", "4c", 0.2088, 0.25, 0.7544], ["Se", "8d", 0.1606, 0.5878, 0.962]], "relaxed_in": "r²SCAN+rVV10", "starting_structure": "a calculated one from the Materials Project"}, "values": {"electron_mass_mₑ": 1.2, "electron_masses_by_direction_mₑ": {"along b": 0.6, "along c": 2.4, "along a": 2.8}, "electron_density_of_states_mass_mₑ": 1.2, "effective_density_of_conduction_states_at_300_K_per_cm3": 3.3e+19, "conduction_bottom_at": "Γ", "distance_to_the_next_conduction_band_eV": 0.0, "hole_mass_mₑ": 6.9, "hole_masses_by_direction_mₑ": {"along a": 4.4, "along b": 7.9, "along c": 13}, "hole_density_of_states_mass_mₑ": 6.4, "effective_density_of_valence_states_at_300_K_per_cm3": 4.1e+20, "valence_top_at": "Γ", "distance_to_the_next_valence_band_eV": 0.0}, "ground_state": {"method": "r²SCAN+rVV10", "program": "dft", "energy_above_hull_meV_per_atom": 0, "magnetic_order": "none"}, "run_times": {"this_property": ["r²SCAN+rVV10 single point with band energies, 5 runs (32 atoms, 8 k-points): from 21 s (bands at 16 k-points) to 4.1 min (bands at 320 k-points) on 16 vCPUs (AMD EPYC), summing to 12 min.", "BoltzTraP2, band interpolation and Boltzmann transport (32 atoms, 18 bands, 342 irreducible k-points): 4 s on 4 vCPUs (AMD EPYC).", "Together these used 3.2 vCPU-hours."]}}